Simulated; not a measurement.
{"formula": "Sr3AgSbO6", "space_group": "R-3c", "property": "lattice thermal conductivity", "of": {"temperature_K": 600}, "method": {"name": "the phonons' Boltzmann equation with three-phonon, four-phonon and isotope scattering, and wave-like tunnelling between branches, on forces from r²SCAN", "program": "The DFT code, phono3py 4.13 and FourPhonon 1.3, with our own scripts for the force constants", "known_error": "In our test of r²SCAN near 300 K on 7 crystals with such strongly damped phonons, it was typically a factor of 1.4 from the measured value, and mostly too low."}, "notes": ["The crystal is taken as perfectly ordered, and any mixing of its elements on one kind of site, as in a solid solution, would usually lower the conductivity, and greatly if their masses differ widely.", "The conductivity is a mean over directions, for the perfect lattice as it is at 0 K, whether or not that survives to this temperature.", "The force constants were fitted to the forces in 64 randomly displaced supercells, with Born charges found by perturbation theory with r²SCAN.", "The strongest bonds set the cubic forces' share, which says little of a loosely held atom.", "The carriers' medians are weighted by the heat that each mode carries, and that of the free path needn't be the product of the other two. These medians follow whichever modes still carry the heat, so more scattering can raise them.", "Branches are counted from the lowest at each wavevector.", "The phonons' mesh has 375 wavevectors, and a listed mode's share of the heat is that of all its equivalent wavevectors together. The modes nearest Γ also stand for the longer waves that the mesh misses, so their shares, and those of the lowest frequencies, depend on the mesh. The four-phonon rates are sampled at random, so the lifetime and share of a mode that is scattered mostly that way can be far off.", "Tunnelling between branches is in the conductivity, and is left out of the shares of the heat and of the medians.", "Wavevectors q are in the reciprocal axes of the conventional cell.", "The values leave out spin–orbit coupling.", "The remaining notes are on the crystal's structure and ground state.", "r²SCAN puts Cu's and Ag's filled d levels too high, so such a compound's gap is typically 0.8 to 1.5 eV too narrow, and can close."], "caution": "Some of these results are doubtful; see the notes after them.", "values": {"conductivity_W_per_m_K": 1.4, "conductivity_by_axis_W_per_m_K": {"a": 1.2, "b": 1.2, "c": 1.7}, "isotopically_pure_conductivity_W_per_m_K": 1.4, "conductivity_in_100_nm_grains_W_per_m_K": 1.2, "conductivity_by_axis_within_one_100_nm_grain_W_per_m_K": {"a": 1.1, "b": 1.1, "c": 1.5}, "frequency_below_which_heat_is_carried_in_100_nm_grains_cm-1": {"50%": 74, "90%": 292}, "percent_of_heat_by_the_lowest_three_branches_in_100_nm_grains": 40, "lattice_thermal_diffusivity_mm2_per_s": 0.51, "isochoric_heat_capacity_MJ_per_m3_K": 2.66, "heat_carriers": {"median_free_path_nm": 4.4, "median_speed_km_per_s": 2.3, "median_lifetime_ps": 1.6, "percent_of_heat_capacity_that_carries_half_the_heat": 0.87}, "frequency_below_which_heat_is_carried_cm-1": {"50%": 64, "90%": 268}, "percent_of_heat_by_frequency_cm-1": {"0 to 50": 47, "50 to 100": 22, "100 to 150": 14, "150 to 200": 5, "200 to 250": 2, "250 to 300": 2, "300 to 350": 0, "350 to 400": 2, "400 to 450": 1, "over 450": 5}, "percent_of_heat_by_branch": {"1": 18, "2": 20, "3": 10, "4": 0, "5": 6, "6": 4, "7 to 66": 42}, "modes_that_carry_the_most_heat": [{"branch": 1, "at": "q = (1/5, 0, 0)", "equivalent_wavevectors": 6, "frequency_cm-1": 21, "speed_km_per_s": 2.6, "lifetime_ps": 15, "percent_of_heat": 4.9}, {"branch": 2, "at": "q = (1/5, 0, 0)", "equivalent_wavevectors": 6, "frequency_cm-1": 22, "speed_km_per_s": 2.7, "lifetime_ps": 13, "percent_of_heat": 4.7}, {"branch": 3, "at": "q = (0, 0, 1/5)", "equivalent_wavevectors": 2, "frequency_cm-1": 33, "speed_km_per_s": 5.9, "lifetime_ps": 11, "percent_of_heat": 4.5}, {"branch": 2, "at": "q = (0, 1/5, 1/5)", "equivalent_wavevectors": 6, "frequency_cm-1": 30, "speed_km_per_s": 2.9, "lifetime_ps": 13, "percent_of_heat": 4.3}, {"branch": 2, "at": "q = (1/5, 0, 1/5)", "equivalent_wavevectors": 6, "frequency_cm-1": 31, "speed_km_per_s": 3.0, "lifetime_ps": 10, "percent_of_heat": 3.7}, {"branch": 3, "at": "q = (1/5, 0, 1/5)", "equivalent_wavevectors": 6, "frequency_cm-1": 47, "speed_km_per_s": 4.0, "lifetime_ps": 4.7, "percent_of_heat": 3.0}, {"branch": 1, "at": "q = (0, 1/5, 1/5)", "equivalent_wavevectors": 6, "frequency_cm-1": 24, "speed_km_per_s": 2.4, "lifetime_ps": 13, "percent_of_heat": 2.9}, {"branch": 1, "at": "q = (1/5, 0, 1/5)", "equivalent_wavevectors": 6, "frequency_cm-1": 27, "speed_km_per_s": 2.5, "lifetime_ps": 8.3, "percent_of_heat": 2.0}], "heat_capacity_weighted_anharmonic_linewidth_percent_of_frequency": 7.6, "cubic_forces_at_classical_thermal_displacements_percent_of_harmonic": 23, "four_phonon_percent_of_heat_carrying_phonons_scattering": 23, "tunnelling_percent_of_conductivity": 39}, "structure": {"cell": {"a": 9.722, "c": 11.971}, "sites": [["Ag", "6a", 0, 0, 0.25], ["Sr", "18e", 0.348, 0, 0.25], ["Sb", "6b", 0, 0, 0], ["O", "36f", 0.0246, 0.1811, 0.4048]], "relaxed_in": "r²SCAN", "starting_structure": "a guess, made by putting other elements into another crystal's structure, and relaxing or resizing it with learned potentials"}, "ground_state": {"method": "r²SCAN", "program": "dft", "energy_above_hull_meV_per_atom": 0, "magnetic_order": "none"}, "notes_on_the_results": {"notes": ["The conductivity would be 22% higher without four-phonon scattering, and unchanged in the relaxation-time approximation.", "Our own correction for the longest sound waves, which phono3py's mesh samples poorly, gives 8% of the conductivity.", "The grains' walls are taken to scatter every phonon. The conductivity in grains includes 0.53 W/(m K) of tunnelling, which was calculated again with the walls' scattering added to the modes' widths. The values by axis within one grain include tunnelling.", "Tunnelling isn't calculated again for the mean values without four-phonon scattering and with one isotope of each element, but is held at 0.53 W/(m K).", "By the fitted force constants, the lowest optical mode at Γ is 51 cm⁻¹, moving the atoms mostly perpendicular to c, with 93% of its kinetic energy on Ag; and the lowest mode of the waves that double the cell, at q = (1/2, 0, 1/2), is 48 cm⁻¹, moving the atoms mostly perpendicular to c, with 82% of its kinetic energy on Ag and 15% on Sr. A mode can be low because its atoms are heavy, so these shares needn't show which atom is held most loosely.", "At 600 K its phonons are strongly damped. Heat then also shifts their frequencies, which is left out, and can change the value by a third or more.", "A separate calculation of its harmonic spectrum, by frozen waves, found no imaginary mode at its own wavevectors."]}, "run_times": {"this_property": ["Drawing of randomly displaced supercells: 3 s on 4 vCPUs (AMD EPYC).", "r²SCAN single point, 66 runs: from 5 s (66 atoms, 4 k-points) to 44 s (110 atoms, 2×2×2 k-mesh) on 16 vCPUs (AMD EPYC), summing to 16 min.", "r²SCAN single point, 2 runs (88 atoms, 2 k-points): 24 to 26 s each on 4 vCPUs (AMD EPYC).", "r²SCAN DFPT permittivity and Born charges with their ground state (22 atoms, 54 k-points, further k-points of its own for the field's response): 23 s on 16 vCPUs (AMD EPYC).", "phono3py and FourPhonon, phonon Boltzmann transport with three-phonon scattering and randomly sampled four-phonon processes, after a fit of force constants to given forces (22 atoms, 375 three-phonon q-points): 6.3 min on 16 vCPUs (AMD EPYC).", "Together these used 6.2 vCPU-hours."]}}